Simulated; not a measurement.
{"fragment": "Al(hfac)I2", "formula": "AlC5HO2F6I2", "abbreviations": {"hfac": "hexafluoroacetylacetonate, C5HO2F6"}, "face": "θ-CuAl₂(001)", "about": "Part of a network of reactions for the thermal atomic layer deposition of CuAl2 on itself. The slab was cut from the crystal at rev-vdW-DF2's lattice (a = 6.044, c = 4.870 Å), and is 7.1 Å thick, with its lowest 55% of atoms held and Al outermost. In rev-vdW-DF2 it had the lowest surface energy of 29 endings of 9 low-index faces that aren't polar, each in its smallest cell, at chemical potentials midway between those of the film's equilibria with its two neighbouring solids. In rev-vdW-DF2's tests of this slab with Cl, CO and an adatom, a finer k-mesh than the energies' moved an energy of adsorption by up to 0.07 eV (5.8%), a wider cell (where the site was the same) by 0.02 eV (1.8%), and more held layers by 0.10 eV (8.0%), where the percentages are of those energies' mean size. The film is taken to be this form of the crystal, though it may grow in another, or be amorphous.", "method": "Plane-wave PAW DFT. rev-vdW-DF2 made the structures and vibrations, from starts that learned potentials proposed, and r²SCAN+rVV10, optB88-vdW and RPBE are single points on those structures. optB88-vdW is close kin to rev-vdW-DF2, so their agreement shows little, and RPBE has no dispersion, so it binds large fragments too weakly. A star marks what is adsorbed. Each fragment is alone in its cell on a clean face, where a film that grows is crowded and rough. Energies are electronic, with no zero-point energy unless they say so. The slab is Al80Cu30, with its lowest 60 atoms held, in a cell of 1.83 nm² by 25 Å, with a dipole correction. Its k-mesh is 2×2 shifted for structures and 3×3 for energies, which are extrapolated from a Gaussian smearing of 0.2 eV. Each energy had a search for lower electronic states. rev-vdW-DF2's also tested for a magnet, and the other methods have spin only where it found one. Free molecules and solids were relaxed in rev-vdW-DF2 too, in cells and meshes of their own, and each method has one cutoff for them and the slab. Atoms count as bonded within 1.22 times the sum of their covalent radii plus 0.1 Å, and hollows of different stacking aren't told apart. Wavenumbers are with the slab held still, so by the reduced mass the stretch of a bond to one of its atoms is too low, by up to about half where that atom is much the lighter.", "search": "The learned potential PET-MAD relaxed 112 starts, which were made by docking it at random sites. It then tried 96 changes to the lowest. Another learned potential relaxed 144 more starts. DFT relaxed 4 of the proposed structures.", "known_errors": ["Against 9 binding energies of H, O and small molecules on Ru, Rh and Ir, derived from measurements, the mean absolute error was 0.33 eV (29% of the mean size) in rev-vdW-DF2, 0.49 (43%) in r²SCAN+rVV10, 0.33 (29%) in optB88-vdW and 0.29 (25%) in RPBE. In rev-vdW-DF2, all of them were too strong. RPBE's error is mostly that of NH₃ and two alkanes, which it binds too weakly or not at all. In rev-vdW-DF2, 7 differences between them of over 0.2 eV (0.61 on average) were 25% off, and 100% had the right sign. So rev-vdW-DF2 missed our pass mark (0.2 eV and 25%, with differences under 50% off and 85% right in sign). Trends between faces are barely tested. No measured case had a halogen, a precursor or a large ligand, or was on Mo or a compound.", "In all 26 whole reactions that were checked against tabulated enthalpies (of metal halides, carbonyls and RuO₄), all four methods put the way from the gaseous precursor to the film too far uphill, by a mean 1.6 to 1.9 eV a molecule (47% to 57% of the mean size). Their spread doesn't show this error, and how it's shared among the steps is unknown.", "A random 75 early fragments were searched again, about three times as hard and from another seed. In rev-vdW-DF2 that found a state over 0.1 eV lower (3% of a mean formation energy) in 6 of them, by at most 0.8 eV. The larger ones among them had had about 50 to 65 starts on PET-MAD, where later ones have 112."], "first_starts_that_became_something_else_on_PET-MAD": {"Al(hfac)I* + I*": 35, "Al(CF2C(O)CHC(CF3)O)I* + F* + I*": 17, "Al(CF2C(O)CHC(CF3)O)I2* + F*": 7, "Al(CF3C(O)CHC(CF)O)I* + 2 F* + I*": 1, "others": 6}, "adsorption_energy_eV": {"reaction": "Al(hfac)I2(g) → Al(hfac)I2*", "rev-vdW-DF2": -3.0, "r²SCAN+rVV10": -3.09, "optB88-vdW": -3.25, "RPBE": -1.04, "range": "2.21 eV, 85% of their mean size (0.25 eV without RPBE)", "signs": "agree"}, "formation_energy_eV": {"reaction": "Al(solid) + 2 HI(g) + 2 H2O(g) + 5 CH4(g) + 6 HF(g) → Al(hfac)I2* + 15.5 H2(g)", "rev-vdW-DF2": 3.11, "r²SCAN+rVV10": 3.59, "optB88-vdW": 2.33, "RPBE": 6.94, "range": "4.61 eV, 115% of their mean size (1.26 eV without RPBE)", "signs": "agree"}, "desorption": {"about": "Whole, by detailed balance with an ideal gas, assuming that every collision sticks with no barrier, on 15 sites a nm². It may react sooner. The adsorbate's atoms vibrate harmonically on a rigid slab, with imaginary modes and those under 50 cm⁻¹ raised to that, which understates the entropy of what is loosely bound.", "°C": [200, 300, 400], "rev-vdW-DF2_zero_point_change_on_adsorbing_eV": -0.05, "free_energy_of_adsorption_at_10_Pa_eV": {"rev-vdW-DF2": [-1.51, -1.2, -0.9], "r²SCAN+rVV10": [-1.61, -1.3, -0.99], "optB88-vdW": [-1.76, -1.45, -1.15], "RPBE": [0.45, 0.76, 1.06]}, "log10_rate_constant_per_s": {"rev-vdW-DF2": [-12.5, -7.1, -3.2], "r²SCAN+rVV10": [-13.6, -7.9, -3.9], "optB88-vdW": [-15.2, -9.3, -5.1], "RPBE": [8.3, 10.2, 11.4], "range": [23.5, 19.5, 16.5], "range_without_RPBE": [2.7, 2.2, 1.9]}}, "in_rev-vdW-DF2": {"bonded": "Al to 2 Al; I to 1 Al; O to 1 Al (×2); C to 1 Al", "bonds_to_the_slab_Å": {"Al1–Al(s)": [2.7, 2.83], "I2–Al(s)": [2.64], "O4–Al(s)": [1.9], "C8–Al(s)": [2.22], "O9–Al(s)": [1.89]}, "own_bonds_Å": {"Al1–I2": 3.13, "Al1–I3": 2.52, "Al1–O4": 1.93, "O4–C5": 1.39, "C5–C6": 1.35, "C6–C8": 1.47, "Al1–O9": 1.88, "C8–O9": 1.46, "C8–C10": 1.52, "C10–F11": 1.36, "C10–F12": 1.36, "C10–F13": 1.36, "C5–C14": 1.52, "C14–F15": 1.37, "C14–F16": 1.35, "C14–F17": 1.35}, "bader_charge_e": -2.31, "bader_charges_e": {"Al1": 1.74, "I2": -0.68, "I3": -0.69, "O4": -1.43, "C5": 0.46, "C6": -0.03, "C8": 0.02, "O9": -1.42, "C10": 1.71, "F11": -0.64, "F12": -0.65, "F13": -0.62, "C14": 1.74, "F15": -0.64, "F16": -0.65, "F17": -0.62}, "work_function_eV": {"clean": 4.06, "with_it": 4.85}, "largest_move_of_a_slab_atom_Å": 0.48, "wavenumbers_cm-1": "18 22 27 37 44 51 53 60 63 78 91 101 116 139 155 189 216 255 287 297 331 345 355 376 413 440 471 496 500 525 563 592 613 614 682 732 769 829 860 920 1005 1054 1066 1072 1089 1132 1173 1242 1302 1592 3080", "structure_Å": "Al1 0.00 0.00 2.35; I2 -1.11 -2.89 2.83; I3 1.03 -0.11 4.65; O4 0.44 1.84 1.98; C5 -0.34 2.78 2.63; C6 -1.68 2.68 2.77; H7 -2.18 3.46 3.35; C8 -2.54 1.60 2.27; O9 -1.80 0.39 1.95; C10 -3.58 1.23 3.32; F11 -4.40 2.29 3.56; F12 -4.36 0.19 2.93; F13 -3.03 0.87 4.51; C14 0.42 3.86 3.38; F15 -0.13 5.09 3.16; F16 1.72 3.92 3.01; F17 0.39 3.66 4.72; Al(s) -1.72 -0.10 0.12; Al(s) 1.01 -0.97 0.04; Al(s) -1.09 -3.33 0.23; Al(s) 0.82 2.19 0.14; Al(s) -3.52 2.18 0.36"}, "doubts": ["Some of these results are doubtful; see the notes after them."], "notes_on_the_results": {"doubts": ["In DFT 2 of its 4 starts didn't stay whole, and the lowest of those became Al(hfac)I* + I*, so this minimum may be a high and short-lived one, whose energy is no guide to how strongly the face binds it."]}, "run_times": ["a search for a fragment's poses with the learned potential PET-MAD (127 atoms): 1,474 s on 16 vCPUs (AMD EPYC).", "relaxations with a learned potential, and not DFT (127 atoms): 43 s on one shared H100.", "rev-vdW-DF2 relaxation of a slab, 5 runs (110 to 127 atoms): 31 to 299 s each on 16 vCPUs (AMD EPYC).", "rev-vdW-DF2 single point on a slab, with a search for lower electronic states, 3 runs (110 to 127 atoms): 31 to 390 s each on 16 vCPUs (AMD EPYC).", "r²SCAN+rVV10 single point on a slab, with a search for lower electronic states, 2 runs (110 to 127 atoms): 165 to 311 s each on 16 vCPUs (AMD EPYC).", "optB88-vdW single point on a slab, with a search for lower electronic states, 2 runs (110 to 127 atoms): 66 to 142 s each on 16 vCPUs (AMD EPYC).", "RPBE single point on a slab, with a search for lower electronic states, 2 runs (110 to 127 atoms): 41 to 84 s each on 16 vCPUs (AMD EPYC).", "rev-vdW-DF2 force constants of an adsorbate by finite differences in the DFT code, 3 runs (127 atoms): 1,038 to 1,183 s each on 16 vCPUs (AMD EPYC)."]}